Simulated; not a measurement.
{"formula": "Ru0.25Fe0.75Al6", "space_group": "Cmcm", "property": "random alloy", "of": {"alloy": "Ru1-xFexAl6", "x": 0.75}, "method": {"name": "r²SCAN on a special quasirandom cell of 112 atoms, at 0 K and without the entropy of mixing", "program": "The DFT code, and icet 4.0 for the arrangement", "known_error": "We have no test on such alloys, and in our tests on eight alloys of two metals, the mixing energy missed the measured or fitted one by 17 meV per atom on average, and by 48 in Cu–Au."}, "notes": ["In our tests two codes' mixing energies differed by up to 1.3 meV per atom, which here would be 0.05 eV in the interaction parameter.", "Neither end member was found to have moments, and the cell was calculated without spin.", "The cell holds only 4 Ru atoms, so it is a rough stand-in for a random alloy.", "The distances are means over each shared site's 10 nearest atoms.", "The formation energy is relative to ferromagnetic bcc Fe, hcp Ru and fcc Al.", "Our list of phases has no other structure of this formula, so none was compared.", "r²SCAN puts the magnetic metals Cr, Fe and Co too low in energy beside many of their compounds, so one that has been made can seem unstable, most of all where that element is among its competing phases. In our tests, the formation energies of CoSb, Co₂P, Zr₂Co, HfCo₂, FeGe, FeSi and Cr₃Si lay about 0.1 to 0.2 eV per atom above measured ones, but those of Pt's alloys with Cr or Fe (CrPt₃, FePt, FePt₃ and Fe₃Pt) lay about as far below."], "values": {"mixing_energy_meV_per_atom": 1.4, "interaction_parameter_eV_per_shared_site": 0.051, "formation_energy_eV_per_atom": -0.182, "density_g_per_cm3": 3.65, "volume_Å3_per_atom": 14.88, "volume_above_vegards_law_percent": 0.1, "mean_nearest_neighbour_distances_Å": {"Ru–Al": 2.57, "Fe–Al": 2.52}}, "structure": {"cell": {"a": 7.4, "b": 6.434, "c": 8.752}, "sites": [[{"Ru": 0.25, "Fe": 0.75}, "4c", 0, 0.0377, 0.25], ["Al", "8e", 0.1777, 0, 0], ["Al", "8f", 0, 0.3538, 0.0987], ["Al", "8g", 0.1817, 0.707, 0.25]], "relaxed_in": "r²SCAN", "starting_structure": "one between the relaxed RuAl6 and FeAl6, both begun in the structure of RuAl6, which is a calculated one from the Materials Project"}, "ground_state": {"method": "r²SCAN", "program": "dft", "energy_above_hull_meV_per_atom": 6}, "notes_on_the_results": {"notes": ["By a learned potential, RuAl6 would distort in this structure and gain 2 meV per atom. Its energy and volume leave that out, while the alloy's cell was free to distort, so the mixing energy may be too low, and the departure from Vegard's law may be the distortion's.", "Among measured and predicted phases the hull is of Fe4Al13 (C2/m), Al and RuAl6 (Cmcm), and lies 5 meV per atom below the end members in this structure, from which the mixing energy is taken.", "The mixing energy takes the end members on the cell's own k-points, and would be 1.4 meV per atom with them on their usual meshes. In our tests on small cells of metals, the k-points left errors of up to 4 meV per atom in the mixing energy.", "The structure is the supercell's average, in RuAl6's symmetry, and the atoms lie up to 0.07 Å from its sites. A learned potential took the relaxation's first steps, and DFT finished it."]}, "run_times": {"this_property": ["r²SCAN single point, 14 runs (14 atoms): from 6 s (144 k-points, light settings) to 27 s (144 k-points, spin-polarised, light settings) on 4 vCPUs, summing to 3.4 min.", "r²SCAN single point, 17 runs: from 7 s (14 atoms, 400 k-points) to 3.6 min (112 atoms, 4×4×4 k-mesh) on 16 vCPUs, summing to 6.1 min.", "r²SCAN relaxation, 9 runs: from 5 s (14 atoms, 192 k-points, 5 steps) to 2.4 min (112 atoms, 3×3×3 k-mesh, 5 steps) on 16 vCPUs (AMD EPYC), summing to 4.6 min.", "r²SCAN single point with band energies, 5 runs (14 atoms, 216 k-points): from 6 s (bands at 54 k-points) to 11 s (bands at 199 k-points) on 16 vCPUs, summing to 42 s.", "The learned potential PET-OMat, first guess at the structure, which DFT may not use (14 atoms): 8 s on 4 vCPUs (Intel Xeon).", "The learned potential PET-MAD, relaxations of the shaken end members, with the choice of their supercell, 2 runs (112 atoms): 60 to 65 s each on 4 vCPUs (Intel Xeon).", "HSE06 single point with band energies, 2 runs (14 atoms, bands at 12 k-points): 2.0 min (64 k-points) and 3.6 min (108 k-points) on 16 vCPUs.", "icet and the learned potential PET-MAD, search for a special quasirandom structure, and its relaxation to start DFT from (112 atoms): 69 s on 4 vCPUs (Intel Xeon).", "Together these used 5.0 vCPU-hours.", "Its runs, timed or not, include those on its pure end members."]}}